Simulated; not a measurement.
{"material": "Au₃In with Ag on 5 of 18 Au sites", "family": "alloyed compounds of solder joints and wire bonds", "design": {"compound": "Au3In", "pad_additive": "Ag", "pad_percent": 30, "solder_additive": "none", "solder_percent": 10}, "formula": "Au13Ag5In6", "started_from": "a measured structure of the plain compound (Zeitschrift für Metallkunde 50, 442, 1959; Crystallography Open Database 1510500)", "space_group_of_that_start": "Pmmn", "method": "r²SCAN, at 0 K, with the cell and atoms relaxed and without spin–orbit coupling", "check_against_measurements": {"summary": "For plain compounds the change of volume passed its check against diffraction, where differences between two missed by 1.6 percentage points (root mean square, 106 crystals), or 2.1 for those of Fe and Co (19). So did an additive's effect on it in alloys without Fe or Co, missing by 0.8 in 10 series. The heat was compared with calorimetry on 52 crystals, and on 11 additions, whose effects it missed by 3.7 kJ for each mole of atoms, against a bar of 2.5, and the energy above rivals is unchecked.", "properties": {"change of volume": {"bar": "missed, with an error in an additive's effect of 1.01 percentage points in alloys with Fe or Co, the only ones that missed, against a bar of 1 and 1.7 for predicting no change", "least_change_taken_as_resolved": "2.2 percentage points"}, "heat of reaction": {"bar": "missed, with an error in a change of 11 kJ for each mole of atoms, against a bar of 8 and 27 for predicting no change", "least_change_taken_as_resolved": "11.1 kJ/mol of atoms"}}}, "warnings": "The compound is in the lowest of the ordered structures that were tried, which isn't always the one that is known, and it may form only when hot or under pressure. Most measured compounds of Cu, Ni, Fe and Co give out more heat than is calculated, so a positive heat needn't mean that one doesn't form. The rivals are the elements and a list of binary compounds, calculated in the same way, with no solid solutions or ternary compounds. Phonons aren't tested.", "volume_change_on_forming_from_the_solid_elements_percent": -6.55, "heat_of_formation_kJ_per_mole_of_atoms": -14.8, "energy_above_its_rivals_kJ_per_mole_of_atoms": -1.28, "rivals_lowest_mixture_by_shares_of_the_atoms": {"Ag": 0.208, "Au3In2": 0.125, "Au7In3": 0.667}, "largest_move_of_an_atom_on_relaxing_angstrom": 0.08, "largest_strain_of_the_cells_shape_percent": 2.6, "passes_the_test_of_stability": true, "test_of_stability": "On relaxing, no atom moves by over 0.6 Å and the cell's shape strains by at most 12%. The crystal also lies at most 5 kJ for each mole of atoms above its rivals, or, if the compound without additives already lies above its own rivals, at most 5 kJ more than that.", "volume_cubic_angstrom_per_atom": 18.38, "density_g_per_cm3": 14.262, "structure_before_relaxing": {"cell_angstrom": [[7.1065, 0.0, 0.0], [3.2513, 6.9143, 0.0], [0.6039, 1.4758, 9.1231]], "symbols": ["Ag", "Ag", "Au", "Au", "Au", "Au", "In", "In", "Ag", "Ag", "Au", "Au", "Au", "Au", "In", "In", "Ag", "Au", "Au", "Au", "Au", "Au", "In", "In"], "fractional_positions": [[0.88667, 0.05667, 0.94333], [0.11333, 0.44333, 0.05667], [0.30533, 0.72233, 0.02767], [0.36133, 0.44433, 0.30567], [0.472, 0.389, 0.861], [0.528, 0.111, 0.139], [0.72, 0.39, 0.11], [0.28, 0.11, 0.89], [0.55333, 0.72333, 0.27667], [0.78, 0.11, 0.39], [0.972, 0.389, 0.361], [0.028, 0.111, 0.639], [0.13867, 0.05567, 0.19433], [0.19467, 0.77767, 0.47233], [0.38667, 0.05667, 0.44333], [0.94667, 0.77667, 0.22333], [0.22, 0.39, 0.61], [0.44667, 0.77667, 0.72333], [0.63867, 0.05567, 0.69433], [0.69467, 0.77767, 0.97233], [0.80533, 0.72233, 0.52767], [0.86133, 0.44433, 0.80567], [0.05333, 0.72333, 0.77667], [0.61333, 0.44333, 0.55667]]}, "structure_after_relaxing": {"cell_angstrom": [[6.9725, 0.0073, -0.0402], [3.1967, 6.9975, 0.0931], [0.5417, 1.6446, 9.0688]], "symbols": ["Ag", "Ag", "Au", "Au", "Au", "Au", "In", "In", "Ag", "Ag", "Au", "Au", "Au", "Au", "In", "In", "Ag", "Au", "Au", "Au", "Au", "Au", "In", "In"], "fractional_positions": [[0.88263, 0.05936, 0.94145], [0.12139, 0.43903, 0.0603], [0.29955, 0.72548, 0.02626], [0.37176, 0.43662, 0.30872], [0.46699, 0.38975, 0.85792], [0.53629, 0.10556, 0.14256], [0.7141, 0.39207, 0.10717], [0.28786, 0.10558, 0.89271], [0.54942, 0.72475, 0.2748], [0.7849, 0.10612, 0.39181], [0.96459, 0.39301, 0.35825], [0.02667, 0.11446, 0.64113], [0.13447, 0.05627, 0.18982], [0.19634, 0.77607, 0.47303], [0.37689, 0.05998, 0.44029], [0.9556, 0.77045, 0.2267], [0.21476, 0.3932, 0.60758], [0.44419, 0.77899, 0.72284], [0.63138, 0.0618, 0.69176], [0.70543, 0.77106, 0.97559], [0.79974, 0.72438, 0.5242], [0.86922, 0.44412, 0.81175], [0.04764, 0.7294, 0.77233], [0.61811, 0.44251, 0.56102]]}, "additives_sites": "One ordered arrangement, the lowest that the learned potential PET-MAD found on relaxing candidates. It also gave the starting volume.", "unused_percentage": "Where the design's additive is \"none\", nothing is added, and the percentage beside it has no effect.", "run_times": ["search of arrangements with the learned potential PET-MAD (24 atoms): 60 s on 16 vCPUs (Intel Xeon).", "r²SCAN relaxation of the cell (24 atoms): 350 s on 16 vCPUs (AMD EPYC).", "r²SCAN relaxation of the cell (24 atoms): 4,250 s on 60 vCPUs (Intel Xeon).", "r²SCAN bands in the DFT code (24 atoms): 114 s on 60 vCPUs (Intel Xeon)."]}